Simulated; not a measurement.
{"formula": "CaGaSn2", "space_group": "I4/mmm", "property": "electric field gradients and quadrupole couplings", "method": {"name": "r²SCAN", "program": "dft", "known_error": "In our tests on 74 crystals, 83 quadrupole couplings of various elements lay typically 10% from the measured ones, and within 25% four times in five, though small ones can be far off."}, "notes": ["The gradients are for atoms at rest. Vzz is the tensor's principal value of largest size. A coupling is the size of eQVzz/h, for the isotope's tabulated quadrupole moment Q (Stone, IAEA, INDC(NDS)-0833, 2021).", "Spin–orbit coupling is left out, which can move the gradients at and beside Sn. In our tests it moved some heavy elements' by next to nothing, and Bi's in Bi₂Se₃ by over half.", "The remaining notes are on the crystal's structure and ground state.", "r²SCAN puts grey tin, the reference for Sn, about 0.1 eV per atom too far below white tin, the metal (against the real difference in Mehl et al., arXiv:2010.07168). So a metal's formation energy can be about 0.1 eV too high for each Sn atom, as our fit to measured intermetallics also finds, with a wide scatter. That changes its energy above the hull only where elemental Sn is a competing phase."], "caution": "Some of these results are doubtful; see the notes after them.", "structure": {"cell": {"a": 4.464, "c": 9.902}, "sites": [["Ca", "2a", 0, 0, 0], ["Ga", "2b", 0, 0, 0.5], ["Sn", "4d", 0, 0.5, 0.25]], "relaxed_in": "r²SCAN", "starting_structure": "a calculated one from the Alexandria database"}, "values": {"sites": {"Ca": {"Vzz_1e21_V_per_m2": -0.12, "asymmetry": 0.0, "isotope": "43Ca", "quadrupole_coupling_size_MHz": 0.117, "highest_NQR_line_MHz": 0.025}, "Ga": {"Vzz_1e21_V_per_m2": 4.84, "asymmetry": 0.0, "Vzz_axis": "along c", "isotope": "69Ga", "quadrupole_coupling_size_MHz": 20.0, "highest_NQR_line_MHz": 10.0}, "Sn": {"Vzz_1e21_V_per_m2": -9.73, "asymmetry": 0.0}}}, "ground_state": {"method": "r²SCAN", "program": "dft", "energy_above_hull_meV_per_atom": 128, "magnetic_order": "none"}, "notes_on_the_results": {"notes": ["By Löwdin's projections, Ga's p orbital along the axis of Vzz holds 0.49 electrons, and the two across it 0.66 each on average. These counts move charge from anions to cations, so they compare only between sites with like neighbours, and to about 0.03 electron. In our tests an imbalance of under 0.2 electron followed the gradient poorly.", "At Ca and Sn, a coarser mesh of k-points may change the gradient by up to a quarter, or by 0.04 × 10²¹ V/m² where it is small."]}, "run_times": {"this_property": ["r²SCAN single point with electric field gradients (4 atoms, 10,800 k-points): 14 s on 16 vCPUs (AMD EPYC).", "r²SCAN single point with electric field gradients (4 atoms, 3,888 k-points): 27 s on 4 vCPUs (Intel Xeon).", "r²SCAN single point (4 atoms, 2,025 k-points): 38 s on 4 vCPUs (Intel Xeon).", "Together these used 8.1 vCPU-minutes."]}}